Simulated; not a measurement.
{"title": "Selective deposition: binding and first reactions of C₆H₆ [benzene] on bare Cu(111)", "notation": "A star marks what is bound to the surface.", "series": [{"series": "Selective deposition: C₆H₆ [benzene] on each surface", "what_changes": "the surface"}, {"series": "Selective deposition: each inhibitor on bare Cu(111)", "what_changes": "the inhibitor"}], "method": {"slab": "The slab was cut from the bulk crystal, with 4 atomic layers. The lowest 2 are held at the bulk's places. For this record DFT relaxed all but the 32 held atoms of the slab's 64 (Cu₆₄), in a periodic cell of 10.07 by 10.07 Å at 120° (0.88 nm²) that is 25 Å high.", "dft": "Plane-wave PAW DFT, with a cutoff of 510 eV (around which the plane waves fade out), a 4×4 mesh of k-points shifted from Γ by 0.5 and 0.5 of a step, Gaussian smearing of 0.2 eV and a dipole correction. Each gas is one molecule in a box, at the same cutoff. Structures were converged on r²SCAN+rVV10's own forces, to 0.03 eV/Å unless a doubt says otherwise, by our optimiser, in which a learned potential only chooses the next point. Each energy is then a single point with a search for lower electronic states, magnetic ones included. The values in optB88-vdW, rev-vdW-DF2 and RPBE are such single points on r²SCAN+rVV10's structures, and not those methods' own minima or saddles. RPBE has no dispersion term, so can put a state that dispersion binds, as it does a large adsorbed molecule, far too high.", "search_for_poses": "Poses of the whole molecule were proposed by the learned potential PET-MAD-S 1.6.0 and another learned potential, from 240 starts and by brief heating. DFT relaxed 5 of the lowest. The bound state is the lowest that stayed whole, of those and of the reactions' own starts, and a lower one may exist.", "search_for_reactions": "The sorts of reaction were chosen by rule, from the molecule's groups and the face's sites. Each was searched with the potential PET-MAD (PET-MAD-S 1.6, learned from r²SCAN without spin), with D3(BJ) added, from many docked starts at a few sites of each kind and from the lowest poses, by climbing from half-made bonds and by driving them. DFT followed the likeliest paths of the likeliest sorts, going by their tops and by how firmly their products are held. A product is its own path's, and a lower one may lie at another site. A saddle has a negative curvature in DFT, and was followed down on both sides. No barrier was searched for between the gas, the bound state and a path's own start. A lower path, or another reaction altogether, may exist.", "warnings": "The optimiser's points go through the program's interface for dynamics, which can warn of a trajectory's energy whenever the search jumps to an unrelated structure. A real change of electronic state at a given structure shows against its single point, and is then listed as a doubt.", "states": "All of these are r²SCAN+rVV10's, unless a key names another method. An atom's number is its place in the cell, and a bonded neighbour is any atom within about 1.3 times the sum of the covalent radii, which at a saddle can be a mere contact. Energies count from the surface before the step, with any arriving gas far away. An imaginary wavenumber is from DFT's curvature along a direction that the optimiser's model gave, so its size is a lower limit. Where a molecule has no bound empty level, its LUMO is a state of its box. A d band's centre is taken from 10 eV below the Fermi level to 5 eV above. The dipole is the whole cell's, and is positive where its positive end is on top. Lists of vibrations hold the other atoms still, and so can give a smaller imaginary one. Positions are those of the molecule and the atoms that hold it, with the vacuum along +z."}, "known_errors": ["This method's transition states missed our check against measurements: r²SCAN+rVV10 put 18 of 19, mostly of small molecules on silicon and metals, lower against the gas than experiments do, and was off by 0.38 eV on average (76% of their mean size, or 3.7 decades in a rate at 250 °C), and rev-vdW-DF2 by 0.30 eV (59%). A second check judged r²SCAN+rVV10's mean errors by pass marks that we fixed beforehand. Its measurements are mostly of small molecules, and its desorptions mostly of weakly bound ones, near 200 K. The 55 free-energy barriers to desorption from metals were 22% off, mostly too high, which passes, but is no better than guessing one value for all (rev-vdW-DF2 was 30% off, mostly too low, and misses). Without Au and Ag r²SCAN+rVV10's error is 32%, which would miss. The 31 on bare oxides and graphite were 18% off, which passes (rev-vdW-DF2 was 29% off, and misses). The 20 prefactors of desorption were 1.5 decades off, mostly too high, which only just passes, but is no better than guessing one value for all. The 16 free-energy barriers to a first reaction on metals were 26% off, mostly too low, which misses (rev-vdW-DF2 was 26% off, mostly too low, and misses). The 14 free-energy barriers to a layer's decomposition on metals were 51% off, mostly too high, which misses, and is no better than guessing one value for all (rev-vdW-DF2 was 50% off, and misses). The worst was four times too high, in a perfect layer that left its fragments no free site, and 3 more layers gave no value. The 10 chances that a precursor reacts at a collision were 4.2 decades off, too high in 8, which misses, and is no better than guessing one value for all (rev-vdW-DF2 was 4.0 decades off, too high in 8, and misses). About half of those references are our estimates from the dose that saturates a face, whereas the calculation is for its best site. The 12 chances that H₂ or CH₄ reacts at a collision with a metal were 1.6 decades off, too high in 12, which passes (rev-vdW-DF2 was 1.0 decades off, too high in 10, and passes). The 43 full layers' densities were 27% off, which misses. On metals the outcome was right for 42 of 43 molecules that react on heating, and 18 of 27 that leave whole, which misses. Another 5 of its slowest cases hadn't ended. No rate was checked for a precursor of Mo, Ru or Hf, on a native oxide, or for any precursor on a layer.", "In r²SCAN+rVV10, 39 bound states moved by 0.02 eV on average (1% of the binding), and by 0.2 eV at most. The tops of 34 fastest reactions moved by 0.11 eV (11% of the barrier): four were lower by 0.1 to 0.5 eV, and three were higher, the worst by 0.8 and 1.2 eV. Once a slower reaction's top fell by 0.5 eV, which made it the fastest. Both searches share their potentials and their rules for sites, so they can miss the same path.", "Outside the rates, energies are electronic ones, extrapolated to no smearing, with no zero-point, thermal or entropy terms and no spin–orbit coupling. They hold for this slab and coverage, and the slab's size wasn't varied for this case.", "The face is one ideal slab, without steps, defects or impurities other than any that its description names, and it carries one such molecule in each cell.", "These are calculated steps on ideal slabs, and no forecast of whether or where a film grows, even where the methods agree. A rule that we built on such steps called 22 of 50 published cases of selective deposition rightly (44%), where always saying “no selectivity” gets 25."], "binding": {"value": {"quantity": "adsorption energy, which is negative where it binds. With its sign turned it's the barrier to desorption, if none lies in the way of adsorption", "eV": {"r²SCAN+rVV10": -0.79, "optB88-vdW": -0.63, "rev-vdW-DF2": -0.54, "RPBE": 0.59}, "agreement": "The slab's 3 methods with dispersion agree on the sign, and span 0.25 eV, or 32% of r²SCAN+rVV10's value. RPBE, without dispersion, has the opposite sign to r²SCAN+rVV10."}, "relaxed_poses_above_the_lowest_in_r²SCAN+rVV10_eV": "0.00, 0.01, 0.01, 0.02, 0.02. These are the relaxations' own energies, before any search for a lower magnetic state.", "held_by": "no bond or hydrogen bond, going by distances", "shortest_distances_Å": {"its C to the face's Cu": 2.8}, "states": {"the surface alone": {"bonded_neighbours_Å": {"Cu50": "9 Cu at 2.50 to 2.52", "Cu62": "9 Cu at 2.50 to 2.52"}, "bader_charges_e": {"Cu50": -0.03, "Cu62": -0.03}, "work_function_eV": 4.93, "d_band_centres_from_the_fermi_level_eV": {"Cu50": -2.64, "Cu62": -2.64}, "dipole_e_Å": 0.0}, "the free molecule": {"bonded_neighbours_Å": {"C65": "H71 1.08, C66 1.39, C70 1.39", "C68": "H74 1.08, C67 1.39, C69 1.39", "C70": "H76 1.08, C69 1.39, C65 1.39"}, "bader_charges_e": {"C65": -0.01, "C68": -0.01, "C70": -0.01}, "homo_lumo_gap_eV": {"r²SCAN+rVV10": 5.53}}, "the bound molecule": {"bonded_neighbours_Å": {"Cu50": "9 Cu at 2.50 to 2.56", "Cu62": "9 Cu at 2.50 to 2.56", "C65": "H71 1.08, C66 1.40, C70 1.40", "C68": "H74 1.08, C67 1.40, C69 1.40", "C70": "H76 1.08, C69 1.40, C65 1.40"}, "bader_charges_e": {"Cu50": 0.03, "Cu62": 0.03, "C65": -0.03, "C68": -0.04, "C70": -0.04, "sum over the atoms from the gas": 0.02}, "work_function_eV": 4.08, "dipole_e_Å": 0.42}}, "vibrations": {"method": "r²SCAN+rVV10, harmonic, with imaginary wavenumbers written as negative", "moving_atoms": "C6H6", "zero_point_energy_less_the_reactants_eV": -0.0, "wavenumbers_per_cm": [3170, 3164, 3164, 3149, 3149, 3141, 1599, 1599, 1494, 1493, 1371, 1360, 1188, 1187, 1170, 1047, 1047, 1024, 1004, 995, 972, 971, 861, 861, 712, 702, 611, 611, 396, 396, 88, 87, 55, 33, 32, 26]}, "positions_Å": "Cu50 -1.25 7.99 12.16; Cu62 -3.81 7.99 12.16; C65 -3.74 9.42 14.96; C66 -2.53 10.12 14.96; C67 -1.32 9.42 14.96; C68 -1.32 8.03 14.95; C69 -2.53 7.33 14.96; C70 -3.74 8.02 14.96; H71 -4.68 9.96 14.97; H72 -2.53 11.20 14.98; H73 -0.38 9.97 14.97; H74 -0.38 7.48 14.97; H75 -2.52 6.24 14.97; H76 -4.67 7.48 14.98"}, "reactions": [{"sort": "scission of one of its C–H bonds", "equation": "C₆H₆ → C₆H₅* + H*, by C–H scission", "reacting_bonds": {"where_the_path's_search_began": "at a C bonded to two C and one H, with the molecule's H brought to a Cu atom bonded to nine Cu, and its C to a Cu atom bonded to nine Cu", "bonds_to_break": ["C66–H72"], "pairs_that_the_search_drew_together": ["H72–Cu60", "C66–Cu59"]}, "outcome": "One saddle was found on the path.", "values": [{"quantity": "barrier, from the bound molecule to the highest saddle", "eV": {"r²SCAN+rVV10": 1.57, "optB88-vdW": 1.81, "rev-vdW-DF2": 1.66, "RPBE": 1.78}, "agreement": "The slab's 3 methods with dispersion span 0.24 eV, or 15% of r²SCAN+rVV10's value."}, {"quantity": "energy of the highest saddle, from the reactants apart", "eV": {"r²SCAN+rVV10": 0.78, "optB88-vdW": 1.18, "rev-vdW-DF2": 1.12, "RPBE": 2.37}, "agreement": "The slab's 3 methods with dispersion agree on the sign, and span 0.40 eV, or 51% of r²SCAN+rVV10's value. RPBE, without dispersion, has the same sign as r²SCAN+rVV10."}, {"quantity": "reaction energy with all the products on the surface, from the reactants apart", "eV": {"r²SCAN+rVV10": 0.0, "optB88-vdW": 0.46, "rev-vdW-DF2": 0.43, "RPBE": 1.63}, "agreement": "The slab's 3 methods with dispersion span 0.46 eV."}], "states": [{"state": "the path's start", "is": "a minimum", "energy_eV": -0.79, "lengths_Å": {"C66–H72": 1.09, "H72–Cu60": 2.86, "C66–Cu59": 3.14}, "bonded_neighbours_Å": {"Cu59": "9 Cu at 2.50 to 2.56", "Cu60": "9 Cu at 2.49 to 2.53", "C66": "H72 1.09, C65 1.40, C67 1.40", "H72": "C66 1.09"}, "bader_charges_e": {"Cu59": 0.03, "Cu60": -0.02, "C66": -0.03, "H72": 0.04, "sum over the atoms from the gas": 0.02}, "work_function_eV": 4.07, "dipole_e_Å": 0.43}, {"state": "the saddle", "is": "a saddle", "energy_eV": 0.78, "lengths_Å": {"C66–H72": 1.77, "H72–Cu60": 1.53, "C66–Cu59": 2.42}, "imaginary_wavenumber_per_cm": 1080, "bonded_neighbours_Å": {"Cu59": "C65 2.34, 9 Cu at 2.50 to 2.59", "Cu60": "H72 1.53, C66 2.00, 9 Cu at 2.49 to 2.59", "C66": "C65 1.42, C67 1.42, Cu60 2.00", "H72": "Cu60 1.53"}, "bader_charges_e": {"Cu59": 0.12, "Cu60": 0.13, "C66": -0.26, "H72": -0.07, "sum over the atoms from the gas": -0.33}, "work_function_eV": 3.97, "dipole_e_Å": 0.47, "other_bonds_since_the_reactants": "Cu59–C65 formed"}, {"state": "the path's end", "is": "a minimum", "energy_eV": 0.0, "lengths_Å": {"C66–H72": 3.0, "H72–Cu60": 1.74, "C66–Cu59": 2.32}, "bonded_neighbours_Å": {"Cu59": "C65 2.32, C66 2.32, 9 Cu at 2.50 to 2.58", "Cu60": "H72 1.74, C66 2.00, 9 Cu at 2.52 to 2.70", "C66": "C65 1.43, C67 1.43, Cu60 2.00, Cu64 2.31, Cu59 2.32", "H72": "Cu56 1.70, Cu57 1.71, Cu60 1.74"}, "bader_charges_e": {"Cu59": 0.14, "Cu60": 0.25, "C66": -0.31, "H72": -0.29, "sum over the atoms from the gas": -0.7}, "work_function_eV": 4.15, "dipole_e_Å": 0.39, "other_bonds_since_the_reactants": "Cu56–H72, Cu57–H72, Cu59–C65, Cu60–C66, Cu64–C66 and Cu64–C67 formed"}], "vibrations_at_its_top": {"method": "r²SCAN+rVV10, harmonic, with imaginary wavenumbers written as negative", "moving_atoms": "C6H6", "zero_point_energy_less_the_reactants_eV": -0.22, "wavenumbers_per_cm": [3185, 3165, 3158, 3077, 3058, 1683, 1569, 1562, 1462, 1430, 1335, 1283, 1192, 1177, 1079, 1046, 1003, 992, 976, 945, 870, 805, 716, 690, 627, 615, 424, 405, 330, 212, 143, 120, 87, 42, 38, -1079]}, "positions_Å": {"the saddle": "Cu59 7.56 1.44 12.20; Cu60 6.26 3.65 12.21; C65 7.01 1.78 14.45; C66 7.13 3.08 13.92; C67 8.13 3.91 14.49; C68 9.05 3.40 15.41; C69 8.98 2.07 15.82; C70 7.93 1.27 15.37; H71 6.13 1.18 14.22; H72 5.52 3.71 13.55; H73 8.15 4.98 14.28; H74 9.82 4.05 15.80; H75 9.71 1.67 16.51; H76 7.82 0.26 15.73", "the path's end": "Cu56 3.75 3.65 12.17; Cu57 5.01 5.83 12.17; Cu59 7.56 1.44 12.19; Cu60 6.26 3.66 12.41; Cu64 8.82 3.63 12.19; C65 7.27 1.70 14.47; C66 7.42 3.00 13.91; C67 8.47 3.77 14.47; C68 9.36 3.26 15.41; C69 9.24 1.95 15.85; C70 8.17 1.18 15.41; H71 6.39 1.10 14.25; H72 4.89 4.44 13.16; H73 8.53 4.84 14.25; H74 10.15 3.89 15.80; H75 9.95 1.54 16.56; H76 8.01 0.18 15.80"}}], "rates": {"about": "Rates are by transition-state theory, from each named method's energies on r²SCAN+rVV10's structures, with a value for each temperature. The spread is the range of the methods' logarithms. rev-vdW-DF2 and optB88-vdW are close kin, so their agreement shows little. Gases are ideal, with their translation, rigid rotation, symmetry number and spin. Calculated vibrations are r²SCAN+rVV10's harmonic ones, of the whole molecule and of the surface's light atoms that it engages. A small imaginary one counts as real, and any under 50 cm⁻¹ is raised to that. Every site is taken to cover 0.2 nm², to match the calculated one, to ignore its neighbours and to trap each molecule that strikes it while it's empty. Desorption follows from that by detailed balance. “At once” marks a constant over kT/h, about 10¹³ s⁻¹, where this theory fails and no spread is given. A reaction's rate is how fast an unreacted site is converted for good, if that were its only reaction. A product can fall back until its by-product leaves, or until a further step uses it up, which is assumed to take a second. Only the time that a site spends unreacted is counted, so a rate can exceed that step's. An H atom that splits off an arriving molecule on a metal is assumed not to return. The rate includes the wait for a molecule, so it can't exceed the collisions, and methods that all reach that limit may still differ on the barrier. Tunnelling, other conformers and a weakly bound molecule's free gliding are left out, so the spread isn't the whole error. These are single steps on an ideal face, and not rates of growth.", "celsius": [150, 250, 350, 450], "gas_pressure_Pa": 10, "log10_collisions_with_a_site_per_second": [4.5, 4.4, 4.4, 4.3], "the_whole_molecule": {"vibrations": "calculated", "entropy_of_adsorption_J_per_mol_K_at_250_C_and_1_bar": -128, "desorption": {"log10_prefactor_per_second_at_250_C": 14.9, "arrhenius_activation_energy_eV_at_250_C": {"r²SCAN+rVV10": 0.7, "rev-vdW-DF2": 0.44, "optB88-vdW": 0.54}, "log10_rate_constant_per_second": {"r²SCAN+rVV10": [6.5, 8.2, 9.2, 10.0], "rev-vdW-DF2": [9.6, 10.6, 11.3, 11.7], "optB88-vdW": [8.4, 9.7, 10.5, 11.1], "spread": [3.1, 2.4, 2.1, 1.7]}}, "log10_share_of_sites_taken_if_it_did_not_react": {"r²SCAN+rVV10": [-2.1, -3.7, -4.8, -5.6], "rev-vdW-DF2": [-5.1, -6.2, -6.9, -7.4], "optB88-vdW": [-4.0, -5.3, -6.1, -6.7], "spread": [3.0, 2.5, 2.1, 1.8]}}, "reactions": [{"equation": "C₆H₆ → C₆H₅* + H*, by C–H scission", "note": "By r²SCAN+rVV10 at 150 °C its H could return within a second, so its rate holds only if that H is carried off.", "vibrations": "calculated", "over_its_transition_state_from_the_bound_molecule": {"log10_prefactor_per_second_at_250_C": 12.6, "arrhenius_activation_energy_eV_at_250_C": {"r²SCAN+rVV10": 1.4, "rev-vdW-DF2": 1.49, "optB88-vdW": 1.64}, "log10_rate_constant_per_second": {"r²SCAN+rVV10": [-4.1, -0.9, 1.3, 2.9], "rev-vdW-DF2": [-5.1, -1.7, 0.6, 2.3], "optB88-vdW": [-6.9, -3.2, -0.7, 1.2], "spread": [2.8, 2.3, 2.0, 1.7]}}, "log10_reverse_rate_constant_per_second": {"r²SCAN+rVV10": [4.6, 6.3, 7.5, 8.4], "rev-vdW-DF2": [5.7, 7.2, 8.3, 9.1], "optB88-vdW": [5.4, 7.0, 8.1, 8.9], "spread": [1.1, 0.9, 0.8, 0.7]}, "log10_chance_that_a_colliding_molecule_reacts_before_it_leaves": {"r²SCAN+rVV10": [-10.6, -9.0, -7.9, -7.1], "rev-vdW-DF2": [-14.7, -12.3, -10.7, -9.5], "optB88-vdW": [-15.4, -12.9, -11.2, -9.9], "spread": [4.8, 3.9, 3.3, 2.8]}, "log10_rate_per_site_per_second": {"r²SCAN+rVV10": [-6.1, -4.6, -3.5, -2.7], "rev-vdW-DF2": [-10.2, -7.9, -6.3, -5.1], "optB88-vdW": [-10.9, -8.5, -6.8, -5.5], "spread": [4.8, 3.9, 3.3, 2.8]}}]}, "run_times": ["placing of the adsorbate's starts, by geometry alone: 2 s on 4 vCPUs (AMD EPYC).", "relaxations with a learned potential, and not DFT, 2 runs (76 atoms): 1 to 27 s each on one shared H100.", "anneals by molecular dynamics, and relaxations with a learned potential, and not DFT, 2 runs (76 atoms): 35 to 68 s each on one shared H100.", "search for poses with the learned potential PET-MAD-S 1.6.0 and D3 (76 atoms): 985 s on 16 vCPUs (AMD EPYC).", "r²SCAN+rVV10 relaxation, with the learned potential PET-MAD choosing the steps, 7 runs (64 to 76 atoms): 83 to 385 s each on 16 vCPUs (AMD EPYC).", "r²SCAN+rVV10 single point, with a search for lower electronic states, 6 runs (64 to 76 atoms): 469 to 594 s each on 16 vCPUs (AMD EPYC).", "r²SCAN+rVV10 relaxation of a molecule in the DFT code, with the learned potential PET-MAD choosing the steps (12 atoms): 21 s on 8 vCPUs (AMD EPYC).", "r²SCAN+rVV10 single point of a molecule in the DFT code, with a search for lower electronic states (12 atoms): 30 s on 8 vCPUs (AMD EPYC).", "search for the step's paths with the learned potential PET-MAD and D3(BJ) (76 atoms): 2,634 s on 16 vCPUs (AMD EPYC).", "r²SCAN+rVV10 search for saddles and their ends in the DFT code, with the learned potential PET-MAD choosing the steps (76 atoms): 1,706 s on 16 vCPUs (AMD EPYC).", "rev-vdW-DF2 single point of a molecule in the DFT code, with a search for lower electronic states (12 atoms): 15 s on 8 vCPUs (AMD EPYC).", "optB88-vdW single point of a molecule in the DFT code, with a search for lower electronic states (12 atoms): 15 s on 8 vCPUs (AMD EPYC).", "RPBE single point of a molecule in the DFT code, with a search for lower electronic states (12 atoms): 8 s on 8 vCPUs (AMD EPYC).", "rev-vdW-DF2 single point, with a search for lower electronic states, 2 runs (64 to 76 atoms): 218 to 256 s each on 16 vCPUs (AMD EPYC).", "optB88-vdW single point, with a search for lower electronic states, 2 runs (64 to 76 atoms): 267 to 276 s each on 16 vCPUs (AMD EPYC).", "RPBE single point, with a search for lower electronic states, 2 runs (64 to 76 atoms): 198 to 256 s each on 16 vCPUs (AMD EPYC).", "rev-vdW-DF2 single points on 3 structures in the DFT code, with a search for lower electronic states (76 atoms): 848 s on 16 vCPUs (AMD EPYC).", "optB88-vdW single points on 3 structures in the DFT code, with a search for lower electronic states (76 atoms): 866 s on 16 vCPUs (AMD EPYC).", "RPBE single points on 3 structures in the DFT code, with a search for lower electronic states (76 atoms): 784 s on 16 vCPUs (AMD EPYC).", "r²SCAN+rVV10 force constants by finite differences in the DFT code, 3 runs (76 atoms): 2,515 to 3,050 s each on 16 vCPUs (AMD EPYC).", "r²SCAN+rVV10 force constants by finite differences in the DFT code (12 atoms): 213 s on 8 vCPUs (AMD EPYC)."]}